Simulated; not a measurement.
{"formula": "Ca2NiZn2P3", "space_group": "P6_3/mmc", "property": "Bader charges", "method": {"name": "r²SCAN, with Bader's analysis of the density", "program": "our DFT code", "known_error": "In our tests on over 100 crystals, our DFT code's and VASP's mean charges of an element differed by 0.01 e in the median, and by about 0.3 e at most, in perchlorates, where our DFT code's match a calculation with all the electrons."}, "notes": ["Sites are numbered by element in the order of the structure's list, and are given only where an element's atoms differ by 0.05 e or more.", "A Bader charge is not an oxidation state: in a salt it's usually smaller, and in an alloy it also counts how the atoms share the space.", "Our own script averages the atoms' charges, and gives any maximum of the density on a bond between two like atoms of a non-metal or metalloid to those atoms.", "Electrons between the atoms, as in an electride, count as an atom's unless the density has a maximum there."], "caution": "The crystal's structure or ground state is in some doubt; see the notes after the results.", "structure": {"cell": {"a": 3.939, "c": 21.951}, "sites": [["Ca", "4e", 0, 0, 0.157], ["Ni", "2c", "1/3", "2/3", 0.25], ["Zn", "4f", "1/3", "2/3", 0.5411], ["P", "2d", "1/3", "2/3", 0.75], ["P", "4f", "1/3", "2/3", 0.0741]], "relaxed_in": "r²SCAN", "starting_structure": "a calculated one, made by putting other elements into a structure from the Materials Project or the Crystallography Open Database and relaxing it with the learned potential PET-OMat"}, "values": {"mean_charges_e": {"Ca": 1.43, "Ni": -0.22, "Zn": 0.63, "P": -1.3}, "charges_of_unlike_sites_e": {"P1": -1.21, "P2": -1.35}, "mean_basin_volumes_Å3": {"Ca": 13.3, "Ni": 16.4, "Zn": 13.6, "P": 25.8}}, "ground_state": {"method": "r²SCAN", "program": "our DFT code", "energy_above_hull_meV_per_atom": 31, "magnetic_order": "ferromagnetic", "kind_of_order_is_decided_in_this_method": false}, "notes_on_the_results": {"notes": ["The remaining notes are on the crystal's structure and ground state.", "The magnetic order is undecided, since the lowest states are too close to rank with confidence. DFT often gives a metal weak moments that the real one lacks, so this one's may not be real."]}, "run_times": {"this_property": ["Our DFT code, r²SCAN single point with Bader charges (16 atoms, 507 k-points, spin-polarised): 40 s on 16 vCPUs (AMD EPYC)."]}}